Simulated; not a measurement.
{"formula": "TbZn3", "space_group": "Pnma", "property": "surface energy and work function", "of": {"face": "(1 0 0)", "terminations": ["half a plane of Zn, with Zn at 0.33 Å and Zn at 0.81 Å beneath it as cut", "half a plane of Zn, with TbZn at 0.90 Å beneath it as cut"]}, "method": {"name": "r²SCAN on a slab", "program": "our DFT code", "known_error": "In our r²SCAN tests, work functions were 0.2 eV too low on average and up to 0.7 (37 faces of 16 crystals), and five elements' mean surface energies within 21% of measurement; compounds' are untested."}, "notes": ["The surface stress is rough: in our test on one face of a metal, it went from 0.8 to 1.9 N/m with the mesh and the thickness.", "The cut leaves half of one plane on each side, and a face that ends in a whole plane can have very different values.", "The cut breaks 26.5 Tb–Zn (2.97 to 3.42 Å) and 17.3 Zn–Zn (2.55 to 2.80 Å) bonds per nm², for the two new faces together.", "The slab's two sides differ, so its energy and stress are their means, and any pair of numbers is in the order of the terminations.", "The slab is bare and stoichiometric. A learned potential (PET-OMat) chose its cut and starting positions, from which r²SCAN relaxed it, with its middle held. A reconstruction may have been missed, and no other thickness was tried.", "The remaining notes are on the crystal's structure and ground state.", "Tb is calculated as trivalent, with its 4f electrons held in the core, so their moment and levels are left out. Its PAW file is pslibrary's, regenerated with an added f projector that was set by agreement with VASP."], "structure": {"cell": {"a": 6.642, "b": 4.354, "c": 9.982}, "sites": [["Tb", "4c", 0.2192, 0.25, 0.1594], ["Zn", "4c", 0.0852, 0.25, 0.8531], ["Zn", "4c", 0.2777, 0.25, 0.4549], ["Zn", "4c", 0.4637, 0.25, 0.8942]], "relaxed_in": "r²SCAN", "starting_structure": "a calculated one from the Materials Project", "slab": {"atoms": 64, "thickness_A": 13.3, "surface_cell": {"a": 8.71, "b": 9.98, "gamma": 90.0}}}, "values": {"mean_surface_energy_J_per_m2": 1.35, "work_function_eV": [4.15, 3.52], "mean_tensile_surface_stress_averaged_over_directions_N_per_m": 0.6, "outer_atoms_move_out_from_slab_middle_A": [{"Zn": -0.22}, {"Zn": -0.2}]}, "ground_state": {"method": "r²SCAN", "program": "our DFT code", "energy_above_hull_meV_per_atom": 0, "magnetic_order_without_4f_moments": "none"}, "notes_on_the_results": {"notes": ["Another cut of this face gives 1.32 J/m², as the mean of its two sides.", "Another cut of this face gives 1.45 J/m²."]}, "run_times": {"this_property": ["The learned potential PET-OMat, first guess at the structure, which DFT may not use (16 atoms): 9 s on 4 vCPUs (AMD EPYC).", "The learned potential PET-OMat, screening and relaxations of candidate slabs, 3 runs (at most 112 atoms): from 64 s (1 face) to 3.5 min (14 faces) on 16 vCPUs, summing to 5.8 min.", "Our DFT code, r²SCAN relaxation in a fixed cell, 6 runs (cell with vacuum): from 36 s (32 atoms, 36 k-points, 5 steps) to 7.0 min (64 atoms, 20 k-points, 5 steps) on 16 vCPUs, summing to 11 min.", "Our DFT code, r²SCAN single point, 10 runs: from 17 s (16 atoms, 819 k-points) to 2.6 min (64 atoms, 42 k-points, cell with vacuum) on 16 vCPUs, summing to 8.3 min.", "Together these used 6.7 vCPU-hours.", "These runs were for 6 cuts of its faces together."]}}